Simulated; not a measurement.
{"formula": "InAsS3", "space_group": "Cmc2_1", "property": "point defect", "of": {"defect": "S on As's site"}, "method": {"name": "r²SCAN+rVV10 supercell at one k-point, searched from several starting structures in PBEsol, corrected for its size, and set against HSE06's band edges", "program": "VASP 6.6.1, with our DFT code for the band edges and the permittivity, and pydefect 0.10.1 for the correction"}, "notes": ["Charges from +1 to −1 were calculated, in a supercell of 50 atoms whose images lie 9.7 Å apart. There, at one mean-value k-point, away from Γ, VASP relaxed eleven defect structures with PBEsol, and then, with r²SCAN+rVV10, the best at each charge that the defect held. A relaxation stops, often at its first step in the second functional, once it is predicted to gain under 4 meV more in the first or 8 meV in the second, and that gain is counted. One that runs out of steps may have up to 50 meV left. The size correction (after Kumagai and Oba) uses a static permittivity of 8 to 96 by axis.", "The remaining notes are on the crystal's structure and ground state.", "The gap in r²SCAN+rVV10 is typically 20 to 30% too narrow, by our tests."], "caution": "Some of these results are doubtful; see the notes after them.", "values": {"host_band_gap_eV": 1.5, "stable_charges": [1, 0, -1], "transition_levels": [{"charges": "+1/0", "above_valence_band_eV": 0.5, "below_conduction_band_eV": 1.0}, {"charges": "0/-1", "above_valence_band_eV": 0.5, "below_conduction_band_eV": 1.0}], "formation_energy_with_fermi_level_at_valence_band_top_eV": {"+1": 0.53, "0": 1.03, "-1": 1.53}, "formation_energy_with_fermi_level_in_mid_gap_eV": 0.78, "growth_for_these_energies": {"favours_the_defect": "most", "chemical_potentials_from_elements_at_0_K_eV": {"S": 0.0, "As": -0.43}, "in_equilibrium_with": ["the phases into which the crystal would decompose, in its place", "elemental S", "solid As₂S₃ from the Materials Project"]}, "opposite_growth": {"chemical_potentials_from_elements_at_0_K_eV": {"S": -0.21, "As": -0.12}, "in_equilibrium_with": ["the phases into which the crystal would decompose, in its place", "solid As₂S₃ from the Materials Project", "solid As₄S₄ from the Materials Project"], "adds_to_formation_energy_eV": 0.52}, "unpaired_electrons": {"+1": 0, "0": 1, "-1": 0}, "capture_of_a_carrier": {"charge_before": 0, "captures": "electron", "zero_phonon_line_eV": 1.0, "relaxation_energy_eV": 0.35, "mean_phonon_energy_meV": 27, "huang_rhys_factor": 12.6, "classical_barrier_to_nonradiative_capture_eV": 0.31, "emission_peak_if_radiative_eV": 0.65, "emission_width_at_300_K_eV": 0.33}}, "structure": {"cell": {"a": 3.692, "b": 18.704, "c": 6.313}, "sites": [["In", "4a", 0, 0.164, 0], ["As", "4a", 0, 0.3546, 0.001], ["S", "4a", 0, 0.0803, 0.3419], ["S", "4a", 0, 0.2505, 0.6501], ["S", "4a", 0, 0.4137, 0.3225]], "relaxed_in": "r²SCAN+rVV10", "starting_structure": "a calculated one from the Alexandria database"}, "ground_state": {"method": "r²SCAN+rVV10", "program": "our DFT code", "energy_above_hull_meV_per_atom": 40, "magnetic_order": "none"}, "notes_on_the_results": {"notes": ["Aligned by the mean electrostatic potential, HSE06's valence-band top lies 0.21 eV below r²SCAN+rVV10's, and its conduction-band bottom 0.17 eV above r²SCAN+rVV10's, whose gap is 1.12 eV with the supercell's settings. Unless it is said below, a deep level stays put while those edges move, so its depth changes by that edge's shift.", "At a charge of +1, it has 3 S at 2.05 to 2.17 Å, where As had 3 S at 2.31 to 2.43 Å, and lies 0.3 Å off the site. At a charge of 0, with one unpaired electron and 48% of the atoms' spin on two S, it has 2 S at 2.05 Å, where As had 3 S at 2.31 to 2.43 Å (of which 1 S is now 2.97 Å away), and lies 0.5 Å off the site. At a charge of −1, it has 2 S at 2.07 Å, where As had 3 S at 2.31 to 2.43 Å (of which 1 S is now 3.11 Å away), and lies 0.6 Å off the site.", "These energies put the crystal 40 meV per atom above its competing phases of other formulas, so it is taken as level with them, which narrows the chemical potentials' range or fixes them.", "At a charge of 0 the defect can capture an electron from the conduction-band bottom, which frees 1.00 eV. The atoms then move, by 2.6 amu^½ Å in mass-weighted distance, and give 0.35 eV to phonons, so the emission peaks at 0.65 eV. Of that relaxation, 0.15 eV is the correction for the cell's size, mostly for the ions' polarisation beyond it. The motion and its forces are only those within the cell. By the forces that set off that motion, the phonons' mean energy is 27 meV, and so the Huang–Rhys factor is 13. That makes the band 0.23 eV wide at half its height in the cold, and 0.33 eV at 300 K. The two states' parabolas cross 0.31 eV up, which is the classical barrier to capture without light. Any error in HSE06's gap passes into these energies. Stiff modes rule the phonons' mean energy, so the Huang–Rhys factor is a lower bound. In our tests in GaN, this method's emission peaks were 0.15 to 0.9 eV too low.", "The charge 0 is stable by only 0.01 eV, which is within this method's error, so it may not be stable at all. Only the nearest neighbours are listed, so longer bonds may be left out."], "on_the_method": {"known_error": "This sort of defect wasn't checked systematically, but donors' levels deeper than 0.1 eV were 0.4 eV from measured ones on average, and anion vacancies' 0.6 eV; formation energies were 0.5 eV off for Schottky and Frenkel pairs, nearly all in halides, and a like calculation of neutral oxygen vacancies was 0.8 eV off."}}, "run_times": {"this_property": ["Our DFT code, r²SCAN single point, 2 runs (10 atoms): 10 s (40 k-points) and 15 s (200 k-points) on 4 vCPUs (AMD EPYC).", "Our DFT code, r²SCAN single point with band energies, 3 runs (10 atoms, 40 k-points): from 10 s (bands at 8 k-points) to 21 s (bands at 63 k-points) on 4 vCPUs (AMD EPYC), summing to 45 s.", "Our DFT code, HSE06 single point with band energies (10 atoms, 100 k-points, bands at 2 k-points): 2.2 min on 16 vCPUs (Intel Xeon).", "Our DFT code, r²SCAN single point with band energies (10 atoms, 135 k-points, bands at 4 k-points): 17 s on 4 vCPUs (Intel Xeon).", "Our DFT code, r²SCAN DFPT Γ-point phonons, permittivity and Born charges with their ground state (10 atoms, 60 k-points, 240-point k-mesh for the density and further k-points of its own for the field's response): 67 s on 16 vCPUs (Intel Xeon).", "pydefect, finite-size charge corrections, 12 runs: 2 to 4 s each on 4 vCPUs (Intel Xeon), summing to 29 s.", "Its runs, timed or not, include those on the perfect crystal, and any on an element, but not those behind its hull of competing phases."]}}